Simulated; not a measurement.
{"formula": "SiS2", "space_group": "Ibam", "property": "Seebeck coefficient against doping and temperature", "of": {"carriers": "electrons"}, "method": {"name": "Boltzmann equation at a constant relaxation time, on r²SCAN's bands with spin–orbit coupling and without rVV10", "program": "The DFT code and BoltzTraP2 26.3.1", "known_error": "In our only tests with gaps over 1 eV in r²SCAN, on three oxides and TiCoSb, whose gaps reach 2.2 eV, it fell short of all 14 measured coefficients, typically by a third."}, "notes": ["BoltzTraP2 interpolated the bands from 210 k-points that symmetry leaves distinct, and misses further points near the edges by about 1 meV.", "Each mass is that of one parabolic band with as many electrons and the same conductivity or Seebeck coefficient.", "The values without an axis are for grains of all orientations side by side.", "While one sign of carrier conducts, the coefficient depends on how the relaxation time changes with energy, and not on its length. The second set of values has scattering in proportion to the density of states, which in doped crystals missed measurements by more, nearly always falling short, and sometimes had the wrong sign.", "The highest power factor is sought among the dopings of 10¹⁷ to 10²¹ per cm³ that give the coefficient the carriers' own sign, and leave the Fermi level within 0.5 eV of the gap.", "Doping only moves the Fermi level in the static crystal's bands, which is crude at 10²¹ per cm³. Phonon drag and polarons are left out, and whether the crystal can be so doped or so heated isn't calculated.", "The remaining notes are on the crystal's structure and ground state.", "The crystal lies 7 meV per atom above another structure of this formula, one from the Materials Project in space group P2_1/c, whose strongest bonds, judged by their lengths, form layers.", "A real form can lie above another if it is made at high pressure or temperature. DFT can also misrank two forms, as r²SCAN puts rutile above anatase, and hcp Co above bcc.", "The gap in r²SCAN+rVV10 is typically 20 to 30% too narrow, by our tests."], "caution": "The crystal's structure or ground state is in some doubt; see the notes after the results.", "values": {"net_doping_per_cm3": [1e+18, 1e+19, 1e+20, 1e+21], "seebeck_coefficient_microvolt_per_K": {"300 K": [-544, -347, -161, -39], "600 K": [-627, -429, -235, -77], "900 K": [-677, -478, -283, -111]}, "seebeck_coefficient_with_scattering_by_density_of_states_microvolt_per_K": {"300 K": [-497, -302, -130, -21], "600 K": [-587, -390, -199, -41], "900 K": [-632, -434, -239, -61]}, "seebeck_coefficient_by_axis_microvolt_per_K": {"a": {"300 K": [-543, -346, -159, -34], "600 K": [-622, -424, -229, -66], "900 K": [-666, -468, -272, -95]}, "b": {"300 K": [-548, -351, -163, -37], "600 K": [-627, -429, -234, -74], "900 K": [-675, -476, -280, -109]}, "c": {"300 K": [-538, -341, -160, -51], "600 K": [-637, -440, -248, -94], "900 K": [-697, -499, -304, -133]}}, "conductivity_over_relaxation_time_1e18_per_ohm_m_s": {"300 K": [0.03, 0.3, 3.0, 27], "600 K": [0.029, 0.29, 2.9, 26], "900 K": [0.028, 0.28, 2.7, 25]}, "conductivity_over_relaxation_time_by_axis_1e18_per_ohm_m_s": {"a": {"300 K": [0.038, 0.38, 3.8, 31], "600 K": [0.036, 0.36, 3.5, 29], "900 K": [0.033, 0.33, 3.2, 27]}, "b": {"300 K": [0.033, 0.33, 3.3, 29], "600 K": [0.032, 0.32, 3.2, 28], "900 K": [0.03, 0.3, 3.0, 26]}, "c": {"300 K": [0.02, 0.2, 1.9, 21], "600 K": [0.019, 0.19, 1.9, 21], "900 K": [0.02, 0.2, 2.0, 21]}}, "fermi_level_above_the_conduction_band_bottom_eV": {"300 K": [-0.1, -0.04, 0.04, 0.25], "600 K": [-0.25, -0.13, 0.0, 0.24], "900 K": [-0.42, -0.25, -0.06, 0.21]}, "conductivity_mass_in_electron_masses": {"300 K": [0.93, 0.93, 0.95, 1.0], "600 K": [0.97, 0.97, 0.98, 1.1], "900 K": [1.0, 1.0, 1.0, 1.1]}, "seebeck_mass_in_electron_masses": {"300 K": [1.5, 1.5, 1.5, 1.3], "600 K": [1.4, 1.4, 1.4, 1.3], "900 K": [1.4, 1.4, 1.4, 1.4]}, "highest_power_factor_over_relaxation_time_1e10_W_per_m_K2_s": {"300 K": 7.7, "600 K": 19, "900 K": 32}, "doping_at_that_power_factor_per_cm3": {"300 K": 1e+20, "600 K": 3e+20, "900 K": 5e+20}, "seebeck_coefficient_at_that_power_factor_microvolt_per_K": {"300 K": -147, "600 K": -149, "900 K": -150}, "gap_of_these_bands_eV": 3.13}, "structure": {"cell": {"a": 5.535, "b": 9.546, "c": 5.524}, "sites": [["Si", "4a", 0, 0, 0.25], ["S", "8j", 0.211, 0.1184, 0]], "relaxed_in": "r²SCAN+rVV10", "starting_structure": "a calculated one from the Alexandria database"}, "ground_state": {"method": "r²SCAN+rVV10", "program": "dft", "energy_above_hull_meV_per_atom": 7, "magnetic_order": "none"}, "notes_on_the_results": {"notes": ["The bands have a gap of 3.13 eV, against a gap of 3.13 eV without spin–orbit coupling.", "Within 0.3 eV of their bottom, the conduction bands have minima at a point near k = (0, 1, 0.17) (2 valleys). Here k is in the reciprocal axes of the conventional cell. Valleys with a barrier of under 15 meV between them count as one.", "The remaining notes are on the crystal's structure and ground state.", "The crystal's relaxation moved far from the starting structure."]}, "run_times": {"this_property": ["r²SCAN single point, 2 runs (6 atoms): 4 s (72 k-points) and 5 s (245 k-points) on 4 vCPUs (Intel Xeon).", "r²SCAN single point with band energies, 2 runs (6 atoms, 72 k-points): 5 s (bands at 18 k-points) and 7 s (bands at 97 k-points) on 4 vCPUs (Intel Xeon).", "r²SCAN+SOC single point with band energies, 3 runs (6 atoms, 72 k-points): from 5 s (bands at 49 k-points) to 11 s (bands at 153 k-points) on 16 vCPUs (Intel Xeon), summing to 24 s.", "BoltzTraP2, band interpolation and Boltzmann transport (6 atoms, 6 bands, 210 irreducible k-points): 4 s on 4 vCPUs (Intel Xeon).", "BoltzTraP2, band interpolation and search for valleys (6 atoms, 6 bands, 210 irreducible k-points): 2 s on 4 vCPUs (Intel Xeon).", "Together these used 8.2 vCPU-minutes."]}}